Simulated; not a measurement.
{"material": "anatase TiO₂ with 1 Sc for Ti and 1 F for O in 16 formula units, in the lowest arrangement found, stress-free", "wanted": "its permittivity, soft modes and gap, as a capacitor's dielectric", "series": ["anatase TiO₂ with 1 M for Ti and 1 F for O in 16 formula units, in the lowest arrangement found, stress-free: M changes", "anatase TiO₂ with 1 Sc for Ti in 16 formula units, made neutral, in the lowest arrangement found, stress-free: what makes it neutral changes", "anatase TiO₂ with n times 1 Sc for Ti and 1 F for O, in the lowest arrangement found, stress-free: the share changes"], "method": "Plane-wave PAW DFT in VASP 6.6.1 (a patched build, r10), at 0 K and without spin, in a neutral periodic cell, Ti₁₅ScO₃₁F. It has a cutoff of 600 eV, mostly the GW potentials, a correction for Pulay stress, and 4 k-points, moved a quarter of a step off Γ. The learned potential PET-MAD relaxed all 9 distinct arrangements of the added and missing atoms. It then searched for distortions from 196 shaken starts, and PBEsol relaxed its lowest 3 minima and went on from the lowest. The arrangements had two searches, of which the second and longer favoured symmetric ones, and replaced the first only if PBEsol put it 3 meV per formula unit lower. Each functional relaxed the atoms and the lattice itself, and went on downhill wherever a vibration at Γ was unstable, alone or with a strain, whose stiffness was taken from the learned potential. So only distortions with this cell's period were tried. Force constants are by central differences: along all 141 directions in PBEsol, and along the soft and polar ones (21 in r²SCAN+rVV10 and 23 in the LDA) in the others, with PBEsol's between the rest. Optical permittivities and Born charges are by perturbation theory, which VASP doesn't have for meta-GGAs. So each permittivity that is labelled r²SCAN+rVV10 has that functional's structure and forces, but PBEsol's optical part and Born charges on that structure. For fields of 1 MV/cm, the atoms are relaxed at fixed strain under the field's forces on their zero-field Born charges, with the symmetry that the field leaves. Gaps are on a finer mesh through Γ. A hybrid's is for the r²SCAN+rVV10 structure, as PBEsol's gap there plus the hybrid's change from it on a coarse mesh. The dielectric-dependent hybrid is PBE0 with its share of exact exchange set to 1 over PBEsol's mean optical permittivity there.", "definitions": "Permittivities are relative and at fixed strain, for one domain with classical ions at 0 K, and have no part from moving walls, hopping defects or carriers. a, b and c are the conventional axes of the ideal anatase structure, as this cell deforms them. Where it shears them, values along a, b and c are along the three perpendicular directions that lie nearest to them. A mean is a third of the trace. A numerical range is for every force constant being 0.1 eV/Å² stiffer or softer, and a permittivity is given as over a value where a direction that carries a dipole is too flat to resolve. The permittivity between two fields is the change in electric displacement over the change in field, each applied to the relaxed cell. An axis's soft mode is the lowest transverse vibration that gives at least a tenth of the ions' permittivity along it, or else the one that gives most. Where several give about a tenth, a slight change in the forces can change which that is. A negative frequency is an imaginary one. A polar distortion is one that allows a polarisation which the ions on their ideal sites wouldn't, and may be only a dopant's off-centring. Shifts are from the nearest ideal sites, less the anions' mean shift. Their polarisation has no part from the electrons, and includes that of the atoms that move around a dopant or vacancy, which isn't ferroelectricity. Space groups hold within 0.012 Å, and coordinations are Hoppe's effective ones. A cell's framework is the bonds of the cations on Ti's sites, up to 1.3 times each one's mean length. The cell counts as its phase while it keeps most of the ideal framework's bonds, gains few others, and keeps roughly its shape, so it may be tilted, distorted, or rebuilt around a dopant.", "known_errors": ["Against measurements, where the first method is judged by marks that were set beforehand. In these checks alone, a cell with any polar distortion counts as having a 1/ε of 0, since none of the measured crystals is ferroelectric.", "1/ε of rutile, anatase, SnO₂ and GeO₂ at room temperature, in r²SCAN+rVV10, PBEsol and the LDA: 7 values are off by a mean 27%, 31% and 21%, or with signs −23%, −31% and −19% (mark 20%). That misses.", "1/ε of rutile, titanates and BaZrO₃ under 50 K, in r²SCAN+rVV10, PBEsol and the LDA: 6 values are off by a mean 32%, 49% and 31%, or with signs −27%, −49% and −2.7% (mark 20%). That misses.", "1/ε between undoped oxides or their axes, in r²SCAN+rVV10, PBEsol and the LDA: 20 changes are off by 23%, 24% and 26% of their mean size (mark 50%); the sign is right in 20, 20 and 20 of 20 (mark 80%). That passes. Scored again afterwards, with each polar cell's own permittivity: 20 changes are off by 24%, 26% and 26% of their mean size; the sign is right in 20, 19 and 20 of 20.", "1/ε with doping or alloying, in rutile, perovskites and MgO, where Al in rutile has only a sign, in r²SCAN+rVV10, PBEsol and the LDA: 7 changes are off by 132%, 122% and 136% of their mean size (mark 50%); the sign is right in 8, 5 and 7 of 10 (mark 80%). That misses. Scored again afterwards, with each polar cell's own permittivity: 7 changes are off by 62%, 72% and 63% of their mean size; the sign is right in 8, 6 and 7 of 10.", "SrTiO₃'s permittivity between ±1 MV/cm at room temperature, from a fit that is probably extrapolated, and which of two directions in rutile a field lowers more, in r²SCAN+rVV10, PBEsol and the LDA: 1 value is off by 39%, 54% and 17%, or with signs 39%, 54% and 17% (mark 30%); the sign is right in 1, 1 and 1 of 1 (mark 100%). That misses.", "Undoped oxides' soft modes at room temperature, in r²SCAN+rVV10, PBEsol and the LDA: 11 values are off by a mean 17%, 27% and 15%, or with signs −14%, −27% and −9% (mark 15%). That misses.", "Undoped oxides' lattice constants at room temperature, in r²SCAN+rVV10, PBEsol and the LDA: 12 values are off by a mean 0.2%, 0.3% and 1.2%, or with signs −0.2%, −0.3% and −1.2% (mark 0.5%). That passes.", "Undoped oxides' optical permittivity, which for the first method is PBEsol's on its structure, in r²SCAN+rVV10, PBEsol and the LDA: 7 values are off by a mean 15%, 16% and 15%, or with signs 15%, 16% and 15% (mark 10%). That misses.", "Undoped oxides' gaps, mostly optical ones, in HSE06, the dielectric-dependent hybrid, r²SCAN+rVV10, PBEsol and the LDA: 18 values are off by a mean 8%, 6%, 29%, 42% and 40%, or with signs −2.6%, 3.0%, −29%, −42% and −40% (mark 10%); 11 changes are off by 38%, 20%, 38%, 48% and 43% of their mean size (mark 50%); the sign is right in 10, 11, 10, 9 and 10 of 11 (mark 80%). That passes.", "A ferroelectric cell's permittivity is that of one frozen domain. So a dopant or strain that makes it more polar can lower it here, and yet raise it at room temperature, by bringing the Curie point nearer. No such permittivity has a check against measurements.", "A finer k-mesh moved a soft mode's force constant by up to 0.1 eV/Å² in rutile, anatase and SrTiO₃, which is about 3% of a permittivity of 100, and 30% of one of 1,000. Equivalent axes can differ by as much. Four cases were repeated whole on finer meshes, which moved their gaps by under 1%.", "In the first 63 repeats in Quantum ESPRESSO, with other potentials, PBEsol's 1/ε differed by a median 3%. Soft crystals differed more: KTaO₃'s permittivity was about 330 here and 2,500 there, and BaO's 109 and 75.", "A doped cell is one arrangement, and not an average over them. So the arrangement, and the cell's shape, can decide the sign of a change, and of a trend with the share.", "The learned potential slightly favours polar forms. Of the first 135 cells that were searched again from another seed, two ended lower, by 1 and 4 meV per formula unit. "], "static_permittivity_along_a_b_c": {"r²SCAN+rVV10": [52.1, 66.5, 25.5], "PBEsol": [57.2, 76.6, 27.1], "LDA": [47.7, 57.8, 25.2]}, "mean_static_permittivity": {"r²SCAN+rVV10": 48.0, "PBEsol": 53.6, "LDA": 43.6}, "optical_permittivity_along_a_b_c": {"PBEsol on the r²SCAN+rVV10 structure": [6.38, 6.63, 6.01], "PBEsol": [6.36, 6.61, 6.01], "LDA": [6.41, 6.66, 6.02]}, "along b (the most polarisable axis in PBEsol)": {"static_permittivity's_numerical_range": {"r²SCAN+rVV10": [65.0, 68.2], "PBEsol": [74.3, 79.4], "LDA": [56.7, 58.9]}, "permittivity_between_fields_of_±1_MV_per_cm": {"r²SCAN+rVV10": 64.3, "PBEsol": 71.4, "LDA": 56.7}, "polarisation_gained_in_each_field_uC_per_cm2": {"r²SCAN+rVV10": [5.61, 5.61], "PBEsol": [6.23, 6.23], "LDA": [4.93, 4.93]}, "energy_stored_in_each_field_J_per_cm3": {"r²SCAN+rVV10": [2.76, 2.76], "PBEsol": [3.01, 3.01], "LDA": [2.44, 2.44]}}, "soft_mode_along_a_b_c_per_cm": {"r²SCAN+rVV10": [248, 97, 323], "PBEsol": [236, 93, 312], "LDA": [248, 171, 331]}, "its_share_of_the_ions'_permittivity": {"r²SCAN+rVV10": [0.61, 0.1, 0.39], "PBEsol": [0.58, 0.1, 0.41], "LDA": [0.55, 0.18, 0.38]}, "the_cell's_lowest_and_highest_optical_vibration_per_cm": {"PBEsol": [60, 839]}, "gap_eV": {"r²SCAN+rVV10": 2.58, "PBEsol": 2.18, "LDA": 2.15, "HSE06": 3.73, "dielectric-dependent hybrid": 3.61}, "dielectric-dependent_hybrid's_share_of_exact_exchange": 0.158, "space_group": {"r²SCAN+rVV10": "Pmm2, whose arrangement is itself polar", "PBEsol": "Pmm2, whose arrangement is itself polar", "LDA": "Pmm2, whose arrangement is itself polar"}, "a_b_c_A": {"r²SCAN+rVV10": [3.789, 3.789, 9.596], "PBEsol": [3.784, 3.784, 9.618], "LDA": [3.756, 3.756, 9.52]}, "angles_deg": {"r²SCAN+rVV10": [90.0, 90.0, 90.0], "PBEsol": [90.0, 90.0, 90.0], "LDA": [90.0, 90.0, 90.0]}, "volume_per_formula_unit_A3": {"r²SCAN+rVV10": 34.44, "PBEsol": 34.43, "LDA": 33.58}, "mean_polar_shift_of_Ti_along_a_b_c_A": {"r²SCAN+rVV10": [0.0, 0.0, 0.012], "PBEsol": [0.0, 0.0, 0.013], "LDA": [0.0, 0.0, 0.011]}, "polarisation_of_the_ions'_shifts_by_formal_charges_uC_per_cm2": {"r²SCAN+rVV10": 1.6, "PBEsol": 1.7, "LDA": 1.5}, "what_explains_them_in_r²SCAN+rVV10": {"by_element": {"Ti": {"mean_bond_A": 1.942, "shortest_bond_A": 1.837, "coordination": 5.9, "largest_shift_A": 0.12, "mean_PBEsol_born_charge_along_a_b_c_e": [6.31, 6.5, 5.63]}, "Sc": {"mean_bond_A": 2.07, "shortest_bond_A": 2.009, "coordination": 5.9, "largest_shift_A": 0.03, "mean_PBEsol_born_charge_along_a_b_c_e": [3.84, 4.77, 4.16]}, "O": {"largest_shift_A": 0.2, "mean_PBEsol_born_charge_along_a_b_c_e": [-3.08, -3.28, -2.82]}, "F": {"largest_shift_A": 0.27, "mean_PBEsol_born_charge_along_a_b_c_e": [-3.12, -0.81, -1.25]}}, "framework's_bonds": {"ideal": 96, "lost": 0, "new": 0}, "valence_edge": {"over_the_mean_potential_at_the_oxygen_cores_eV": 122.27, "elements'_shares": {"O": 0.96}}, "conduction_edge": {"over_the_mean_potential_at_the_oxygen_cores_eV": 124.85, "elements'_shares": {"Ti": 0.97}}}, "changes": {"from": "anatase TiO₂, stress-free", "1000 over the mean static permittivity": {"r²SCAN+rVV10": -0.2, "PBEsol": -0.7, "LDA": 0.6, "methods_agree_on_the_sign": "no"}, "the permittivity between fields of ±1 MV/cm along the most polarisable axis": {"r²SCAN+rVV10": 7.0, "PBEsol": 8.8, "LDA": 3.6, "methods_agree_on_the_sign": "yes"}, "the gap, in eV": {"r²SCAN+rVV10": 0.03, "PBEsol": 0.04, "LDA": 0.04, "HSE06": 0.04, "dielectric-dependent hybrid": 0.11, "methods_agree_on_the_sign": "yes"}}, "r²SCAN+rVV10_structure": {"cell_A": [[7.577, 0.0, 0.0], [0.0, 7.578, 0.0], [0.0, 0.0, 9.596]], "fractional_positions": {"Ti": "0.9994 0.0020 0.9995; 0.2500 0.2500 0.4993; 0.9989 0.2500 0.2515; 0.2500 0.0045 0.7533; 0.9994 0.4980 0.9995; 0.2500 0.7500 0.5118; 0.9879 0.7500 0.2422; 0.2500 0.4955 0.7533; 0.5006 0.0020 0.9995; 0.7500 0.2500 0.5049; 0.5011 0.2500 0.2515; 0.7500 0.9997 0.7522; 0.5006 0.4980 0.9995; 0.5121 0.7500 0.2422; 0.7500 0.5003 0.7522", "Sc": "0.7500 0.7500 0.5022", "O": "0.0019 0.0000 0.2072; 0.2500 0.2500 0.7101; 0.0004 0.2500 0.4576; 0.2500 0.0006 0.9586; 0.2500 0.0017 0.5453; 0.0017 0.2500 0.0436; 0.2500 0.2500 0.2940; 0.0012 0.0010 0.7944; 0.0019 0.5000 0.2072; 0.2500 0.7500 0.7077; 0.0176 0.7500 0.4420; 0.2500 0.4994 0.9586; 0.2500 0.4983 0.5453; 0.9990 0.7500 0.0388; 0.0012 0.4990 0.7944; 0.4981 0.0000 0.2072; 0.7500 0.2500 0.7155; 0.4996 0.2500 0.4576; 0.7500 0.0034 0.9615; 0.7500 0.0080 0.5503; 0.4983 0.2500 0.0436; 0.7500 0.2500 0.2936; 0.4988 0.0010 0.7944; 0.4981 0.5000 0.2072; 0.7500 0.7500 0.7199; 0.4824 0.7500 0.4420; 0.7500 0.4966 0.9615; 0.7500 0.4920 0.5503; 0.5010 0.7500 0.0388; 0.7500 0.7500 0.2791; 0.4988 0.4990 0.7944", "F": "0.2500 0.7500 0.2632"}}, "run_times": ["a search with the learned potential PET-MAD (48 atoms): 250 s on 16 vCPUs (AMD EPYC).", "a search with the learned potential PET-MAD (48 atoms): 327 s on 32 vCPUs (AMD EPYC).", "PBEsol relaxation in VASP, 4 runs (48 atoms): 260 to 448 s each on 32 vCPUs (AMD EPYC).", "PBEsol forces on displaced atoms in VASP, 4 runs (48 atoms): 1,901 to 2,561 s each on 32 vCPUs (AMD EPYC).", "r²SCAN+rVV10 relaxation in VASP (48 atoms): 1,071 s on 32 vCPUs (Intel Xeon).", "PBEsol permittivity and Born charges by perturbation theory in VASP, 2 runs (48 atoms): 2,188 to 2,494 s each on 32 vCPUs (AMD EPYC).", "r²SCAN+rVV10 forces on displaced atoms in VASP, 2 runs (48 atoms): 1,402 to 2,099 s each on 32 vCPUs (AMD EPYC, Intel Xeon).", "r²SCAN+rVV10 relaxation under constant forces in VASP (48 atoms): 1,418 s on 32 vCPUs (AMD EPYC).", "r²SCAN+rVV10 levels on a fine mesh in VASP (48 atoms): 1,138 s on 32 vCPUs (Intel Xeon).", "PBEsol relaxation under constant forces in VASP (48 atoms): 253 s on 32 vCPUs (Intel Xeon).", "PBEsol levels on a fine mesh in VASP, 2 runs (48 atoms): 933 to 982 s each on 32 vCPUs (AMD EPYC).", "LDA relaxation in VASP (48 atoms): 387 s on 32 vCPUs (AMD EPYC).", "LDA forces on displaced atoms in VASP, 2 runs (48 atoms): 354 to 1,424 s each on 32 vCPUs (AMD EPYC).", "LDA permittivity and Born charges by perturbation theory in VASP (48 atoms): 2,105 s on 32 vCPUs (AMD EPYC).", "LDA relaxation under constant forces in VASP (48 atoms): 411 s on 32 vCPUs (AMD EPYC).", "LDA levels on a fine mesh in VASP (48 atoms): 1,193 s on 32 vCPUs (AMD EPYC).", "HSE06 single point in VASP (48 atoms): 1,233 s on 32 vCPUs (AMD EPYC).", "dielectric-dependent hybrid single point in VASP (48 atoms): 1,836 s on 32 vCPUs (AMD EPYC)."]}